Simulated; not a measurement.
{"formula": "Fe2Pd9Cu", "space_group": "P4/mmm", "property": "Bader charges", "method": {"name": "r²SCAN, with Bader's analysis of the density", "program": "our DFT code", "known_error": "In our tests on over 100 crystals, our DFT code's and VASP's mean charges of an element differed by 0.01 e in the median, and by about 0.3 e at most, in perchlorates, where our DFT code's match a calculation with all the electrons."}, "notes": ["Sites are numbered by element in the order of the structure's list, and are given only where an element's atoms differ by 0.05 e or more.", "A Bader charge is not an oxidation state: in a salt it's usually smaller, and in an alloy it also counts how the atoms share the space.", "Our own script averages the atoms' charges, and gives any maximum of the density on a bond between two like atoms of a non-metal or metalloid to those atoms.", "Electrons between the atoms, as in an electride, count as an atom's unless the density has a maximum there.", "The remaining notes are on the crystal's structure and ground state.", "r²SCAN puts the magnetic metals Cr, Fe and Co too low in energy beside many of their compounds, so one that has been made can seem unstable, most of all where that element is among its competing phases.", "r²SCAN can give a metal moments that are too large, or that the real one lacks, and can choose the wrong order."], "values": {"mean_charges_e": {"Fe": 0.86, "Pd": -0.22, "Cu": 0.28}, "charges_of_unlike_sites_e": {"Pd1": -0.14, "Pd2": -0.27, "Pd3": -0.26, "Pd4": -0.2}, "mean_basin_volumes_Å3": {"Fe": 10.7, "Pd": 15.4, "Cu": 11.5}}, "structure": {"cell": {"a": 3.859, "c": 11.53}, "sites": [["Fe", "2g", 0, 0, 0.3293], ["Pd", "1c", 0.5, 0.5, 0], ["Pd", "2e", 0, 0.5, 0.5], ["Pd", "2h", 0.5, 0.5, 0.3342], ["Pd", "4i", 0, 0.5, 0.1681], ["Cu", "1a", 0, 0, 0]], "relaxed_in": "r²SCAN", "starting_structure": "a calculated one from the Alexandria database"}, "ground_state": {"method": "r²SCAN", "program": "our DFT code", "energy_above_hull_meV_per_atom": 22, "magnetic_order": "ferromagnetic"}, "run_times": {"this_property": ["Our DFT code, r²SCAN single point with Bader charges (12 atoms, 648 k-points, spin-polarised): 37 s on 16 vCPUs (AMD EPYC)."]}}